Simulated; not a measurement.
{"formula": "Cu2OF2", "space_group": "Fddd", "property": "relaxed structure and formation energy", "method": {"name": "r²SCAN+U (U = 3 eV on Cu)", "program": "dft", "known_error": "On oxides, oxysalts and halides of mono- and divalent Cu in our tests, each left out of the fit of its elements' energies, it missed measured formation enthalpies by 0.02 eV per atom on average. Its competing phases and elements may have used any of our builds. Put on one zero, their energies agreed within 0.13 meV per atom in nine of ten, but about one magnetic run in fifty ended in another state."}, "notes": ["A learned potential took the relaxation's first steps, and DFT finished it. No distortion of lower symmetry was looked for, except any that an order of spins or orbitals brings, so the crystal may be unstable against one.", "The hull is built from a list of measured and predicted phases of these elements, in the same method. Most of those were relaxed by a learned potential and then loosely by DFT, which in a few left the potential's cell as it was.", "The energies of the metals with a U, and of O₂, F₂ and Cl₂, each have a shift that is fitted to measured formation enthalpies.", "The formation energy is relative to Cu's fitted energy, O₂'s fitted energy and F₂'s fitted energy.", "Its gap is called direct or indirect in the zone of the magnetic cell, which is twice as large as the crystal's primitive cell and folds its bands.", "In our tests on five chlorides and bromides, the gap in r²SCAN with a U was up to 1.5 eV too narrow. We have tested no fluoride, whose gap may be several eV too narrow.", "r²SCAN+U can choose the wrong magnetic order, or give one to a crystal that really has none.", "With a U, an order of the d orbitals can distort a crystal far more than it really does."], "caution": "Some of these results are doubtful; see the notes after them.", "values": {"formation_energy_eV_per_atom": -1.388, "energy_above_hull_meV_per_atom": 70, "band_gap_eV": 2.38, "gap_is_direct": false, "least_direct_gap_eV": 2.41, "density_g_per_cm3": 4.14, "volume_Å3_per_atom": 14.52, "magnetic_order": "antiferromagnetic", "kind_of_order_is_decided_in_this_method": true, "net_moment_μB_per_formula_unit": 0.0, "dimensions_of_bonding": 3, "is_polar": false, "nearest_neighbours_Å": {"Cu–O": 1.9, "Cu–F": 1.94}, "neighbours": {"Cu": "2 O at 1.90 Å and 2 F at 1.94 Å [CuO₂F₂ square, angles 85 to 95°]", "O": "4 Cu at 1.90 Å", "F": "2 Cu at 1.94 Å (94° apart)"}, "shortest_distances_of_other_pairs_Å": {"Cu–Cu": 2.82}, "lowest_mixture_of_other_formulas": [{"formula": "CuF2", "space_group": "P2_1/c", "share_of_atoms": 0.6, "formation_energy_eV_per_atom": -1.878, "structure_is_from": "the Materials Project"}, {"formula": "CuO", "space_group": "C2/c", "share_of_atoms": 0.4, "formation_energy_eV_per_atom": -0.813, "structure_is_from": "the Materials Project"}], "energy_above_that_mixture_meV_per_atom": 64}, "structure": {"origin_choice": 2, "cell": {"a": 5.976, "b": 9.576, "c": 10.151}, "sites": [["Cu", "16c", 0, 0, 0], ["O", "8a", 0.125, 0.125, 0.125], ["F", "16g", 0.125, 0.125, 0.3807]], "relaxed_in": "r²SCAN+U (U = 3 eV on Cu)", "before_relaxation": {"source": "a calculated one from the Materials Project", "space_group": "I4_1/amd", "origin_choice": 2, "cell": {"a": 5.706, "c": 10.166}, "sites": [["Cu", "8c", 0, 0, 0], ["O", "4a", 0, 0.75, 0.125], ["F", "8e", 0, 0.25, 0.1291]]}}, "notes_on_the_results": {"notes": ["The crystal's relaxation began in space group I4_1/amd with 10 atoms in the primitive cell, and didn't keep that symmetry.", "Through its 2 O and 2 F, Cu shares edges with 2 Cu, and corners with 4 Cu (Cu–O–Cu 102 to 134°).", "The crystal lies 70 meV per atom above another structure of this formula, one from our own calculations in space group C2/c. That structure has a formation energy of −1.458 eV per atom and 11.1 Å³ per atom, and is listed with 10 atoms in its primitive cell. On its own mesh of k-points, that structure's gap is 2.2 eV in r²SCAN+U (a full calculation may find another magnetic order, and a gap that differs by about 1 eV).", "Against the structure on which the magnetic orders were first compared, the lowest one's relaxation strains the crystal by up to 28.9%.", "Occupations of the d shells' natural orbitals, out of 1 for each spin, with U = 3 eV on Cu: Cu, majority 1.00 × 2, 0.99 × 2, 0.98 and minority 1.00 × 3, 0.98, 0.30.", "The electrons with a U may settle in several states, and this is the lowest that a search found in this cell. The orbitals with a U have less symmetry than the starting structure, and the atoms were free to follow."]}, "run_times": {"relaxation_and_ground_state": ["The learned potential PET-MAD, first guess at the structure, which DFT may not use (10 atoms): 11 s on 4 vCPUs (Intel Xeon).", "r²SCAN+U single point, 34 runs: from 6 s (10 atoms, 75 k-points, spin-polarised) to 84 s (20 atoms, 32 k-points, spin-polarised, light settings) on 4 vCPUs, summing to 12 min.", "r²SCAN+U single point, 3 runs (20 atoms, spin-polarised): from 14 s (32 k-points, light settings) to 19 s (128 k-points) on 16 vCPUs (AMD EPYC), summing to 50 s.", "r²SCAN+U search for the lowest filling of the orbitals, 3 runs (spin-polarised, light settings): from 37 s (10 atoms, 16 k-points) to 2.3 min (10 atoms, 3×3×3 k-mesh) on 4 vCPUs, summing to 4.1 min.", "r²SCAN+U relaxation, 2 runs (10 atoms, spin-polarised): 13 s (75 k-points, 5 steps) and 28 s (4×4×4 k-mesh, 8 steps) on 4 vCPUs.", "r²SCAN+U relaxation, 4 runs (20 atoms, spin-polarised): from 10 s (32 k-points, 2 steps) to 53 s (128 k-points, 6 steps) on 16 vCPUs (AMD EPYC), summing to 2.1 min.", "r²SCAN+U single point with band energies, 3 runs (20 atoms, 128 k-points, spin-polarised): from 17 s (bands at 7 k-points) to 29 s (bands at 55 k-points) on 16 vCPUs (AMD EPYC), summing to 65 s.", "Together these used 2.2 vCPU-hours."]}}